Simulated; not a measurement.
{"formula": "KAuNpSe3", "space_group": "Cmcm", "property": "refractive index and optical absorption", "method": {"name": "r²SCAN+rVV10 by independent particles, moved to HSE06's gap, without excitons, local fields, phonons or spin–orbit coupling", "program": "dft", "known_error": "We have no test on magnets, and in our tests on 54 other crystals with direct gaps over 1.2 eV, it missed the refractive index measured below the gap by 3% on average."}, "notes": ["Spin–orbit coupling, which is left out, splits a partly filled f shell, and may change the gap and this spectrum markedly.", "The onsets share the error of HSE06's gap. We have no test on such magnets, and in our tests on four magnetic dioxides of actinides HSE06 missed the measured gap by 0.3 eV on average.", "Coordinates of k are in the reciprocal axes of the conventional cell.", "The remaining notes are on the crystal's structure and ground state.", "A partly filled 5f shell has several states in r²SCAN, and a calculation can end in one that is up to 0.1 eV per atom above the lowest, with another gap and another ranking of the magnetic orders.", "The ground state's moments on neptunium are the spins alone, without the orbital moments that spin–orbit coupling brings. The real moments on neptunium, and their order, may be quite different, or they may vanish.", "r²SCAN puts the filled 5f levels of neptunium too high and the empty ones too low, so the real gap may be much wider than r²SCAN's.", "r²SCAN+rVV10 can choose the wrong magnetic order, or give one to a crystal that really has none."], "caution": "Some of these results are doubtful; see the notes after them.", "structure": {"cell": {"a": 4.169, "b": 14.374, "c": 10.67}, "sites": [["K", "4c", 0, 0.2492, 0.25], ["Au", "4c", 0, 0.5425, 0.25], ["Np", "4a", 0, 0, 0], ["Se", "4c", 0, 0.9276, 0.25], ["Se", "8f", 0, 0.3671, 0.5444]], "relaxed_in": "r²SCAN+rVV10", "starting_structure": "a calculated one from the Open Quantum Materials Database"}, "values": {"refractive_index_at_long_wavelengths": 2.7, "electronic_permittivity": 7.3, "refractive_index_at_589_nm": 3.21, "refractive_index_at_589_nm_by_polarisation": {"along a": 3.39, "along b": 2.74, "along c": 3.48}, "birefringence_at_long_wavelengths": 0.416, "birefringence_at_589_nm": 0.749, "abbe_number": null, "onset_of_direct_absorption_at_1_per_μm_eV": 1.81, "onset_above_band_gap_eV": 0.44, "onset_of_direct_absorption_at_10_per_μm_eV": 2.01, "direct_absorption_at_589_nm_per_μm": 14, "efficiency_of_an_ideal_solar_cell_0.5_μm_thick_by_direct_absorption_percent": 19.2}, "ground_state": {"method": "r²SCAN+rVV10", "program": "dft", "energy_above_hull_meV_per_atom": 0, "magnetic_order": "ferromagnetic", "kind_of_order_is_decided_in_this_method": false}, "notes_on_the_results": {"notes": ["Every transition is moved up by 0.83 eV, which makes the least direct gap 1.64 eV, as in HSE06. The band gap in HSE06 is 1.37 eV, and without a phonon or the flip of a spin nothing is absorbed between the two.", "The transition across r²SCAN+rVV10's least direct gap, at the zone-boundary point k = (0, 1, 0), is forbidden or nearly so: its Kane energy 2|p|²/m is under 0.01 eV. The first transition at that point whose mean Kane energy is 1 eV or more lies 1.85 eV higher.", "Some polarisation reaches 1 per μm at 1.78 eV, and at 1.90 eV all of them do, a spread of 0.12 eV. By axis, it is first reached at 1.78 eV along a, 1.90 eV along b and 1.84 eV along c.", "Up to 9 eV, the mean ε₂, smoothed by 0.1 eV, has peaks of 4.0 at 2.2 eV and 7.9 at 5.2 eV.", "Light of 589 nm lies above the direct gap, so the index there is the real part of a complex one, which we haven't tested and which can change fast with the wavelength. The mean index doesn't rise from 656 nm to 486, where it is 3.31 and 2.84, so it has no Abbe number.", "Sunlight (AM1.5G) offers 34.0 mA/cm² above the band gap of 1.37 eV, of which a film 500 nm thick on a mirror, with no reflection at its front, absorbs 19.7 by direct transitions. With only the radiative loss of a perfect absorber with that gap, a film's efficiency would be 19.2%. That is as uncertain as the absorption near the edge.", "The shift exceeds the gap that it corrects, so the strength of the absorption near the edge is uncertain. Where that absorption is strong, the index is uncertain too, even at long wavelengths. In a magnet one shift for all transitions is crude, and those within an ion's own shell, which colour many such crystals, are missing. With Np, spin–orbit coupling could lower the edge by anything from almost nothing to about 1.2 eV, and no value from this spectrum is corrected for that. If p, d or f levels of Au and Np form a band edge, spin–orbit coupling mixes them, which can brighten a weak or forbidden transition, though not one that parity forbids, and can shrink the spread between polarisations. r²SCAN+rVV10 misplaces the f levels of Np, so the transitions from or to them are unreliable.", "The remaining notes are on the crystal's structure and ground state.", "The magnetic order is undecided, since the states that were compared may fill their orbitals differently.", "An earlier run with moments ended about 28 meV per atom below the ground state that is given, in a state of the electrons that the final runs didn't find again. So the crystal's energy is probably too high by about that, and the differences between its magnetic orders are in doubt."]}, "run_times": {"this_property": ["HSE06 single point with band energies, 2 runs (12 atoms, 24 k-points, bands at 7 k-points, spin-polarised): 16 min each on 16 vCPUs (Intel Xeon).", "PBEsol+U single point, 2 runs (12 atoms, 10 k-points, spin-polarised): 23 s to 2.9 min each on 4 vCPUs (Intel Xeon).", "PBEsol+U search for the lowest filling of the orbitals (12 atoms, 10 k-points, spin-polarised, light settings): 45 s on 4 vCPUs (Intel Xeon).", "r²SCAN+rVV10 single point with independent-particle optics, 2 runs (12 atoms, 144 k-points, spin-polarised): 7.0 min (1 k-point for the optics, 43 empty bands) and 19 min (82 empty bands, k·p interpolation between the k-points) on 16 vCPUs (Intel Xeon).", "Together these used 16 vCPU-hours."]}}